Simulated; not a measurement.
{"property": "adsorption energy", "adsorbate": "ZrCp(NMe2)3", "adsorbate_name": "(cyclopentadienyl)tris(dimethylamido)zirconium", "adsorbate_formula": "C11H23N3Zr", "surface": "bare MgO(100)", "series": ["Adsorption of compounds of Zr on bare MgO(100), changing the ligands", "Adsorption of ZrCp(NMe2)3 on bare oxides, changing the oxide"], "definition": "The energy of the slab with one adsorbate, less those of the relaxed clean slab and the free adsorbate, so that a negative one means binding. It has no zero-point, thermal or spin–orbit term.", "method": "Plane-wave PAW DFT, with a dipole correction and Gaussian smearing of 0.01 eV, extrapolated to none. r²SCAN+rVV10 relaxed the slabs at a cutoff of 570 eV with the Γ point. rev-vdW-DF2, RPBE-D3, HSE06-D3 and ωB97M-V are self-consistent single points on those structures, at 510 eV (570 for ωB97M-V). D3 is the dftd3 library's, with zero damping for RPBE and Becke–Johnson damping for HSE06. The free adsorbate is in a box, at Γ, relaxed from a conformer that the learned potential OrbMol chose. The DFT code's cutoffs are the middle of a smooth edge, and its single points have its search for lower electronic states. The slab's runs have no spin, and that with the adsorbate was tested for a magnetic state.", "slab": "The slab was cut from the bulk crystal, with 3 planes, of which the lowest is held. Its back is bare and relaxed. Its cell has 48 Mg and 48 O, and one adsorbate on one side, which is 0.71 per nm².", "search": "The learned potential PET-MAD with D3 and another learned potential proposed poses from 240 starts and 48 further moves. DFT took a few steps in 14 trials, and went on to relax 4. The search was for the whole molecule, and didn't look for its reactions, whose products may lie much lower. A further search with PET-MAD, from 80 more starts, let the molecule's ligands slip on its metal, and DFT's trials include its best whole poses. Starts were put in contact, so a barrier may lie between the gas and a structure here.", "known_errors": "Against 25 measured energies of small molecules on bare MgO, TiO₂ and ZnO, r²SCAN+rVV10 passed our check. It missed them by 0.12 eV on average (20% of their mean), always binding too strongly, and changes between like cases by 0.08 eV (23%). The other methods' errors in the energies were 9% in rev-vdW-DF2, 17% in RPBE-D3, 24% in HSE06-D3 and 19% in ωB97M-V. None of those adsorbates had Zr, so this case counts as unchecked. In 76 adsorptions of molecules on silicon and, less often, its oxide and nitride, mostly weak ones, the mean differences from our values corrected to CCSD(T) were 8% (0.05 eV) for r²SCAN+rVV10, 10% for rev-vdW-DF2, 12% for ωB97M-V, 15% for RPBE-D3 and 17% for HSE06-D3. In 70 random cases, two searches that were at least as thorough as this one differed by over 0.05 eV in five (by up to 1.2 eV, or about 50%), and in a sixth only one of them found a minimum with the molecule whole. So a lower structure is missed in a few per cent or more. In 25 cases, 1.3 to 2 times the area moved the energy by 0.02 eV on average (1%), and 0.19 at most. In 27 cases on nine crystalline faces, a slab half as thick again moved it by 0.01 eV on average (1%) and 0.08 at most, but on rutile TiO₂(110) the thickness moved it by up to 0.3 eV (12%).", "adsorption_energy_eV": {"r²SCAN+rVV10": -1.24, "rev-vdW-DF2": -0.83, "RPBE-D3": -1.63, "HSE06-D3": -1.7, "ωB97M-V": -1.36}, "agreement": "The 5 functionals agree on the sign. They span 0.87 eV, or 70% of r²SCAN+rVV10's value.", "in_r²SCAN+rVV10": {"geometry": {"about": "A bond here is a distance within 0.4 Å of the sum of two covalent radii, or 0.3 Å with H.", "binding": "Its Zr is bonded to 1 O of the surface; 3 of its N are each bonded to 1 Mg of the surface. Within the slab 1 Mg–O bond opened.", "bonds_to_the_surface": {"adsorbate Zr (which had bonds to 5 C and 3 N) to surface O (which had bonds to 5 Mg)": {"ang": [2.27], "bond_index_ICOBI": [0.59]}, "adsorbate N (which had bonds to 2 C and 1 Zr) to surface Mg (which had bonds to 5 O)": {"ang": [2.28, 2.35, 2.36], "bond_index_ICOBI": [0.1, 0.1, 0.1]}}, "height_of_its_lowest_N_over_the_outermost_Mg_and_O_ang": 2.35, "its_most_changed_bonds_free_and_adsorbed_ang": {"Zr–C": [[2.561, 2.746], [2.536, 2.691], [2.588, 2.687], [2.567, 2.63]], "Zr–N": [[2.061, 2.21], [2.061, 2.208], [2.073, 2.139]], "C–C": [[1.417, 1.402], [1.409, 1.403], [1.411, 1.406], [1.414, 1.417]]}, "largest_move_in_the_slab_but_for_H_ang": {"O": 0.61}, "shortest_distance_to_its_periodic_images_ang": 4.61}, "parts_of_the_energy_eV": {"straining_the_slab": 1.07, "straining_the_adsorbate": 1.74, "between_its_periodic_images_without_the_slab": -0.02, "joining_the_two_in_those_shapes": -4.03}, "rVV10's_term_within_the_whole_eV": -0.9, "bader_charges_e": {"net_on_the_adsorbate's_atoms": -0.26, "at_its_closest_bonds_before_and_after": {"adsorbate Zr (which had bonds to 5 C and 3 N)": [2.31, 2.35], "surface O (which had bonds to 5 Mg)": [-1.74, -1.63], "adsorbate N (which had bonds to 2 C and 1 Zr)": [-1.25, -1.28], "surface Mg (which had bonds to 5 O)": [1.74, 1.74]}}, "dipole_of_the_free_adsorbate_debye": 0.41, "shift_of_the_vacuum_level_on_adsorption_eV": 0.04, "other_relaxed_structures": [{"binding": "Its Zr is near enough to the surface's Mg for a long or partial bond.", "closest_bonds": ["adsorbate Zr (which had bonds to 5 C and 3 N) to surface Mg (which had bonds to 5 O), 3.60 Å"], "energy_from_the_same_zero_eV": -0.97}], "structure": {"about": "In Å, from the slab's nearest atom, with z along the outward normal.", "cell_ang": [[11.866, 0.0, 0.0], [0.0, 11.866, 0.0], [0.0, 0.0, 28.0]], "adsorbate": ["Zr 0.32 0.33 2.22", "C 1.55 -0.06 4.58", "C 0.31 -0.73 4.63", "C -0.71 0.24 4.64", "C -0.09 1.52 4.60", "C 1.30 1.32 4.59", "H 2.53 -0.53 4.58", "H 0.16 -1.79 4.71", "H -1.77 0.05 4.73", "H -0.59 2.47 4.63", "H 2.04 2.09 4.60", "C 0.02 -2.73 2.17", "N 1.05 -1.73 1.93", "C 2.29 -2.24 2.52", "H 0.22 -3.67 1.64", "H -0.08 -2.98 3.24", "H -0.97 -2.39 1.83", "H 2.62 -3.14 1.99", "H 2.17 -2.50 3.58", "H 3.10 -1.51 2.43", "C 1.55 3.19 2.07", "N 1.81 1.79 1.75", "C 3.19 1.48 2.09", "H 2.30 3.83 1.56", "H 0.56 3.49 1.72", "H 1.63 3.42 3.14", "H 3.44 0.46 1.80", "H 3.87 2.17 1.55", "H 3.41 1.61 3.15", "C -2.79 0.19 2.20", "N -1.72 1.14 1.93", "C -2.13 2.42 2.48", "H -3.72 0.46 1.67", "H -3.04 0.15 3.27", "H -2.54 -0.82 1.88", "H -2.98 2.82 1.92", "H -2.43 2.35 3.54", "H -1.33 3.16 2.41"], "nearest_atoms_of_the_slab": ["O 0.00 0.00 0.00", "Mg 1.54 1.53 -0.50", "Mg -1.54 1.48 -0.39", "Mg 1.48 -1.55 -0.39", "Mg 4.45 1.46 -0.67", "O -0.03 -2.99 -0.68", "O -0.02 2.96 -0.59", "Mg 1.47 4.44 -0.67", "O 2.97 -0.03 -0.59", "O 2.99 2.98 -0.68", "O -2.98 -0.04 -0.67", "O -3.00 2.95 -0.61", "O 2.96 -3.01 -0.60", "Mg -4.47 1.46 -0.68", "Mg -1.53 -1.53 -0.64", "Mg 1.47 -4.48 -0.68", "Mg -1.50 -4.48 -0.67", "O 5.92 2.95 -0.62", "O 2.95 5.92 -0.62", "Mg -4.47 -1.50 -0.67", "Mg 4.44 4.44 -0.68", "O -2.98 -2.99 -0.60", "O -0.01 -5.95 -0.61", "O -5.94 -0.02 -0.61", "Mg -1.50 4.43 -0.66", "Mg 4.44 -1.51 -0.66", "Mg -4.47 4.43 -0.66", "Mg 4.44 -4.47 -0.65", "Mg 0.00 -0.01 -2.80"]}}, "orbital_levels_from_the_vacuum_eV": {"about": "A thin slab's edges differ from a thick crystal's, and may be those of either face. An empty level within 1.2 eV of the vacuum is left out.", "r²SCAN+rVV10": {"clean_slab_over_the_whole_zone": {"highest_filled": -5.45, "lowest_empty": -1.36}, "free_adsorbate": {"highest_filled": -4.51}, "with_the_adsorbate_on_the_mesh": {"highest_filled": -5.16, "lowest_empty": -1.49, "shares_of_those_on_the_adsorbate": [0.91, 0.96]}}, "HSE06": {"clean_slab_over_the_whole_zone": {"highest_filled": -6.1, "lowest_empty": -1.22}, "free_adsorbate": {"highest_filled": -5.11}, "with_the_adsorbate_on_the_mesh": {"highest_filled": -5.68, "lowest_empty": -1.22, "shares_of_those_on_the_adsorbate": [0.93, 0.24]}}}, "runs_below": "They are those on the slab with its adsorbate, and any that ran out of memory. The references' had like inputs, and are left out with their warnings. The first steps were stopped after six on purpose, which the DFT code can call a failure.", "run_times": ["run in the DFT code that needed more memory, 2 runs: 65 to 492 s each on 8 vCPUs (AMD EPYC).", "relaxations with a learned potential, and not DFT (134 atoms): 56 s on one shared H100.", "search for poses with the learned potential PET-MAD-S 1.6.0 and D3, 2 runs (134 atoms): 1,516 to 2,133 s each on 16 vCPUs (AMD EPYC, Intel Xeon).", "r²SCAN+rVV10 first steps from several poses in the DFT code, 4 runs (134 atoms): 358 to 1,139 s each on 8 vCPUs (AMD EPYC, Intel Xeon).", "r²SCAN+rVV10 relaxation, 5 runs (134 atoms): 161 to 707 s each on 8 vCPUs (AMD EPYC).", "r²SCAN+rVV10 single point, 2 runs (134 atoms): 341 to 732 s each on 8 vCPUs (Intel Xeon).", "rev-vdW-DF2 and RPBE single points (134 atoms): 38 s on 8 vCPUs (AMD EPYC).", "HSE06 single point (134 atoms): 531 s on 8 vCPUs (AMD EPYC).", "ωB97M-V single point (134 atoms): 583 s on 16 vCPUs (AMD EPYC)."]}